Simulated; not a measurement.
{"formula": "SrPdWO6", "space_group": "P312", "property": "effective masses", "method": {"name": "r²SCAN without spin–orbit coupling or phonons, as the bare bands' conductivity masses, averaged over each edge's carriers at 300 K", "program": "The DFT code and BoltzTraP2 26.3.1"}, "notes": ["A carrier's mass is the harmonic mean over directions.", "The distance to the next band is the least at one k-point, among the states within 0.1 eV of the edge.", "Spin–orbit coupling on its heavy atoms can change the masses markedly.", "Coordinates of k are in the reciprocal axes of the conventional cell.", "The remaining notes are on the crystal's structure and ground state.", "In our tests on compounds of Rh, Ir, Pd, Pt or Au with oxygen or a halogen, the gap in r²SCAN was typically 30 to 50% narrower than HSE06's, which may itself be too wide."], "caution": "Some of these results are doubtful; see the notes after them.", "structure": {"cell": {"a": 5.215, "c": 5.342}, "sites": [["Sr", "1a", 0, 0, 0], ["Pd", "1d", "1/3", "2/3", 0.5], ["W", "1f", "2/3", "1/3", 0.5], ["O", "6l", 0.3824, 0.0112, 0.702]], "relaxed_in": "r²SCAN", "starting_structure": "a calculated one from the Alexandria database"}, "values": {"electron_mass_mₑ": 3.2, "electron_masses_by_direction_mₑ": {"in the ab plane": 2.5, "along c": 8.9}, "electron_density_of_states_mass_mₑ": 5.4, "effective_density_of_conduction_states_at_300_K_per_cm3": 3.2e+20, "conduction_bottom_at": "near k = (0.67, −0.33, 0.43)", "distance_to_the_next_conduction_band_eV": 0.21, "hole_mass_mₑ": 1.9, "hole_masses_by_direction_mₑ": {"in the ab plane": 1.6, "along c": 2.9}, "hole_density_of_states_mass_mₑ": 2.8, "effective_density_of_valence_states_at_300_K_per_cm3": 1.2e+20, "valence_top_at": "near k = (0.33, 0.33, 0.02)", "distance_to_the_next_valence_band_eV": 0.27}, "ground_state": {"method": "r²SCAN", "program": "dft", "energy_above_hull_meV_per_atom": 86, "magnetic_order": "none"}, "notes_on_the_results": {"on_the_method": {"known_error": "We have no test on bands as narrow as its electrons', whose masses depend strongly on the functional, and whose real carriers often hop as small polarons."}}, "run_times": {"this_property": ["r²SCAN single point with band energies, 3 runs (9 atoms, 81 k-points): from 7 s (bands at 2 k-points) to 16 s (bands at 65 k-points) on 4 vCPUs (AMD EPYC), summing to 32 s.", "r²SCAN single point with band energies, 3 runs (9 atoms, 81 k-points): from 11 s to 18 s (both of those: bands at 320 k-points) on 16 vCPUs (AMD EPYC), summing to 41 s.", "BoltzTraP2, band interpolation and Boltzmann transport (9 atoms, 4 bands, 242 irreducible k-points): 8 s on 4 vCPUs (AMD EPYC).", "Together these used 14 vCPU-minutes."]}}